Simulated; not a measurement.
{"formula": "VCrB4", "space_group": "I-4m2", "property": "plasma frequency and Fermi velocity", "method": {"name": "r²SCAN", "program": "The DFT code and BoltzTraP2 26.3.1", "known_error": "In our tests on 28 metals, its plasma frequencies missed the measured ones by 13% in the median and were mostly too high, most of all in the magnets Fe and FeSn, at 1.7 and 2.6 times the measured."}, "notes": ["BoltzTraP2 interpolated the bands from 765 irreducible k-points. The sums over the Fermi surface are at 300 K, without spin–orbit coupling. The plasma frequency is Drude's, unscreened. All electrons are taken to have one mean free path λ, which isn't calculated. Correlations that make electrons heavier are left out.", "These are the figures of the magnetic order that is given, and can change much with that order.", "The remaining notes are on the crystal's structure and ground state.", "r²SCAN puts the magnetic metals Cr, Fe and Co too low in energy beside many of their compounds, so one that has been made can seem unstable, most of all where that element is among its competing phases.", "r²SCAN can give a metal moments that are too large, or that the real one lacks, and can choose the wrong order."], "caution": "The crystal's structure or ground state is in some doubt; see the notes after the results.", "structure": {"cell": {"a": 3.005, "c": 10.32}, "sites": [["V", "2a", 0, 0, 0], ["Cr", "2c", 0, 0.5, 0.25], ["B", "4e", 0, 0, 0.4165], ["B", "4f", 0, 0.5, 0.6674]], "relaxed_in": "r²SCAN", "starting_structure": "a calculated one from the Alexandria database"}, "values": {"plasma_frequency_eV": 3.41, "rms_fermi_velocity_1e5_m_per_s": 3.38, "resistivity_times_mean_free_path_1e-16_ohm_m2": 15.4, "lowest_plasma_frequency_eV": 1.35, "highest_plasma_frequency_eV": 4.06, "resistivity_times_mean_free_path_along_best_axis_1e-16_ohm_m2": 10.9, "resistivity_times_mean_free_path_along_worst_axis_1e-16_ohm_m2": 80.8}, "ground_state": {"method": "r²SCAN", "program": "dft", "energy_above_hull_meV_per_atom": 16, "magnetic_order": "antiferromagnetic", "kind_of_order_is_decided_in_this_method": false}, "notes_on_the_results": {"notes": ["The plasma frequency is 4.06 eV in the ab plane and 1.35 along c, with a root mean square of 3.41. On their own k-mesh, these sums have 0.30 states per eV and atom at the Fermi level.", "The resistivity times λ is 10.9 × 10⁻¹⁶ Ω m² in the ab plane and 80.8 along c, with a harmonic mean of 15.4.", "The remaining notes are on the crystal's structure and ground state.", "Another structure of this formula, one from the Materials Project in space group P6/mmm, lies 16 meV per atom below the crystal.", "The magnetic order is undecided, since the lowest states are too close to rank with confidence.", "In its magnetic order, a distortion shifts atoms by up to 0.01 Å, which is averaged out in the structure that is given."]}, "run_times": {"this_property": ["r²SCAN single point with band energies, 8 runs (24 atoms, 576 k-points, spin-polarised): from 37 s (bands at 288 k-points) to 2.8 min (bands at 320 k-points) on 16 vCPUs, summing to 14 min.", "BoltzTraP2, band interpolation and Boltzmann transport, 4 runs (24 atoms, 20 bands): from 6 s (135 irreducible k-points) to 10 s (765 irreducible k-points) on 4 vCPUs (Intel Xeon), summing to 29 s.", "Together these used 3.6 vCPU-hours."]}}